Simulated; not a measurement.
{"formula": "AgSnO(PO4)", "space_group": "C2/c", "property": "effective masses", "method": {"name": "r²SCAN without spin–orbit coupling or phonons, as the bare bands' conductivity masses, averaged over each edge's carriers at 300 K", "program": "The DFT code and BoltzTraP2 26.3.1", "known_error": "We have no test on bands as narrow as its holes', whose masses depend strongly on the functional, and whose real carriers often hop as small polarons, while in our tests the electrons' masses of 12 semiconductors were 8% off HSE06's."}, "notes": ["A carrier's mass is the harmonic mean over directions.", "The distance to the next band is the least at one k-point, among the states within 0.1 eV of the edge.", "Spin–orbit coupling on its heavy atoms can change the masses markedly.", "Coordinates of k are in the reciprocal axes of the conventional cell.", "The remaining notes are on the crystal's structure and ground state.", "r²SCAN puts Cu's and Ag's filled d levels too high, so such a compound's gap is typically 0.8 to 1.5 eV too narrow, and can close."], "structure": {"cell": {"a": 6.944, "b": 8.795, "c": 7.253, "beta": 116.1}, "sites": [["Ag", "4e", 0, 0.3363, 0.25], ["Sn", "4a", 0, 0, 0], ["P", "4e", 0, 0.6818, 0.25], ["O", "4e", 0, 0.0827, 0.25], ["O", "8f", 0.0905, 0.2173, 0.6317], ["O", "8f", 0.1779, 0.4233, 0.9006]], "relaxed_in": "r²SCAN", "starting_structure": "a calculated one from the Alexandria database"}, "values": {"electron_mass_mₑ": 0.41, "electron_masses_by_direction_mₑ": {"along b": 0.37, "at 2° from c": 0.39, "at 2° from the normal to the bc plane": 0.47}, "electron_density_of_states_mass_mₑ": 0.4, "effective_density_of_conduction_states_at_300_K_per_cm3": 6.4e+18, "conduction_bottom_at": "Γ", "distance_to_the_next_conduction_band_eV": 3.04, "hole_mass_mₑ": 4.9, "hole_masses_by_direction_mₑ": {"along b": 3.2, "at 11° from the normal to the ab plane": 6.1, "at 11° from a": 7.5}, "hole_density_of_states_mass_mₑ": 4.7, "effective_density_of_valence_states_at_300_K_per_cm3": 2.6e+20, "valence_top_at": "zone-boundary point k = (0, 1, 0)", "distance_to_the_next_valence_band_eV": 0.19}, "ground_state": {"method": "r²SCAN", "program": "dft", "energy_above_hull_meV_per_atom": 30, "magnetic_order": "none"}, "run_times": {"this_property": ["r²SCAN single point with band energies, 5 runs (16 atoms, 48 k-points): from 8 s (bands at 86 k-points) to 13 s (bands at 320 k-points) on 16 vCPUs (AMD EPYC), summing to 58 s.", "BoltzTraP2, band interpolation and Boltzmann transport (16 atoms, 5 bands, 472 irreducible k-points): 8 s on 4 vCPUs (Intel Xeon).", "Together these used 16 vCPU-minutes."]}}